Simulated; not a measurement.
{"property": "the formation energy and dipole of a step, from a vicinal face", "crystal": "TiN, in the rock salt structure", "terrace": "(100)", "step": "the step along [010]", "vicinal_face": "(501)", "PBEsol_sizes_ang": {"terraces' width": 10.53, "step's period": 4.21, "step's height": 2.11}, "series": ["The step along [010] on TiN(100), by the terraces' width", "The step along [010] between (100) terraces, on the (501) faces of rock salt crystals, by the crystal"], "method": "Plane-wave PAW DFT in VASP 6.6.1, in r²SCAN+rVV10, PBEsol, RPBE and LDA, with the datasets N and Ti_pv (made for PBE), a cutoff of 500 eV and 0.3 eV of first-order Methfessel–Paxton smearing, from which the energies are extrapolated to none. In rVV10, b is 11.95. PBEsol relaxed the atoms, keeping their symmetry, until no force passed 0.007 eV/Å, with rough real-space projectors and 21 k-points in the whole zone. Each method's energy is a single point on that structure, stretched to the method's own bulk lattice, on 90 k-points in PBEsol and as dense a mesh in the others. Each slab's energy includes a small correction for the truncation of its Ewald sum. The runs have no spin. There is no spin–orbit, zero-point or thermal term. No reconstruction was tried, though some real faces and edges have one.", "definitions": "A vicinal face is a regular staircase of terraces and steps, each one layer high. The step's energy is the face's energy less that of its terraces, for each period or length of step, so it includes the steps' interaction at this spacing. The terraces' part is read from a straight line through the energies of relaxed flat slabs of 4 to 12 layers, whose single points have 1444 k-points, at as many Ti atoms for the area projected on the terrace. That fit, and the mean that gives the terrace's work function, weight the thicker slabs more. No edge with partly filled rows or swapped atoms was tried. The dipole is the fall in the work function from the flat terrace's, times the face's area for each period of step and the vacuum's permittivity, and is positive with its positive end outward. Each slab was cut from the bulk crystal with a centre of inversion, so that its two faces are alike, and no atom is held. Lengths are in Å, and atoms are listed from the outermost in. Neighbours are those within 2.53 Å as cut. An atom's move and the mean change in its distances to them are from the slab as cut. Its d centre is the mean energy of its filled d states, relative to the Fermi level.", "known_errors": "This method missed our check against 13 measured step energies, some of which are free energies at high temperature. r²SCAN+rVV10's median error was 17% (PBEsol 11%, LDA 14%, RPBE 41%), within our mark of 20%, but only 61% of clearly different pairs came in the right order, where we asked for 80%. Its eight values on Cu, Ag, Pt and Pb were all within 20%, and two on TiN(100) within 31%. On Nb(110) it was five times the measured value, whose surface probably held oxygen. Its dipoles were 28% under the measured one on Cu(111), and 76% under on Pt(111). In PBEsol tests, steps' energies on Cu(111), Cu(100), Ru(0001), Mo(110) and Ir(111) stayed within ±1.5% in slabs 16 to 24 Å thick. Al's were up to 17% higher at 18 Å than at 24 Å with a denser k-mesh and wider smearing, and their dipoles were up to 3.5 times as large, or of the other sign. From 24 to 36 Å, four of Al's then stayed within ±3%, though their dipoles still moved by 10 to 28%. One on Ir(110) varied by ±9% from 18 to 30 Å, one on Pb(100) by ±10% from 18 to 24 Å, and one on Pb(111) by ±13% from 18 to 36 Å. On wide terraces of Cu and Ag, a k-mesh 1.7 times as dense each way moved them by 1 to 3%. Relaxing in each method moved those on Cu, Ru, Mo and TiN(100) by at most 0.5%. None of 13 steps found a lower structure when shaken in a cell twice as long.", "step_energy_meV_per_period": {"r²SCAN+rVV10": 1066, "PBEsol": 1031, "RPBE": 822, "LDA": 1102}, "step_energy_meV_per_ang": {"r²SCAN+rVV10": 251.8, "PBEsol": 244.8, "RPBE": 192.0, "LDA": 263.6}, "agreement": "The methods agree on its sign, and their range is 28% of their mean.", "changes_in_PBEsol's_energy_per_period_in_numerical_checks": {"a slab about 13 Å thick in place of 18": "-54 meV (5%)", "a k-mesh about 1.25 times as coarse each way": "+3 meV (0%)", "the two flat slabs of the nearest thicknesses in place of the line through all": "+26 meV (3%)"}, "trial_with_spin": "In r²SCAN+rVV10, on the relaxation's k-mesh and begun with 1 μB on each transition-metal atom, the thinner slab kept no moment over 0.05 μB.", "vicinal_face's_surface_energy_J_per_m2": {"r²SCAN+rVV10": 2.143, "PBEsol": 1.848, "RPBE": 1.306, "LDA": 2.069}, "vicinal_face's_work_function_eV": {"r²SCAN+rVV10": 2.91, "PBEsol": 2.99, "RPBE": 2.78, "LDA": 3.29}, "step_dipole_debye_per_period": {"r²SCAN+rVV10": -0.008, "PBEsol": 0.004, "RPBE": -0.001, "LDA": 0.002}, "change_in_PBEsol's_dipole_on_the_thinner_slab": "+0.019 debye", "in_PBEsol": {"missing_neighbours_per_period_beyond_the_terraces'": 2.0, "fall_in_the_step's_energy_by_relaxation_meV_per_period": 488, "slab": {"face": "(501)", "atoms": {"Ti": 43, "N": 43}, "thickness_in_the_terrace's_layers": 8.6, "cell_ang": [[4.211, 0.0, 0.0], [0.0, 10.736, 0.0], [0.0, 0.0, 29.3]], "upper_face's_atoms_that_lack_neighbours": ["N at 0.00 0.23 23.37; 4 neighbours; moved by +0.00 -0.19 +0.05; bonds -0.5%", "Ti at 2.11 0.15 23.21; 4 neighbours; moved by +0.00 -0.26 -0.11; bonds -3.6%; d centre -3.28 eV", "N at 2.11 8.99 22.93; 5 neighbours; moved by +0.00 -0.09 +0.02; bonds -1.1%", "Ti at 0.00 9.01 22.74; 5 neighbours; moved by +0.00 -0.07 -0.17; bonds -2.2%; d centre -3.63 eV", "N at 0.00 6.96 22.52; 5 neighbours; moved by +0.00 -0.05 +0.02; bonds +0.2%", "Ti at 2.11 7.01 22.33; 5 neighbours; moved by +0.00 -0.01 -0.16; bonds -1.8%; d centre -3.61 eV", "N at 2.11 4.95 22.12; 5 neighbours; moved by +0.00 +0.00 +0.04; bonds -0.1%", "Ti at 0.00 4.99 21.94; 5 neighbours; moved by +0.00 +0.03 -0.14; bonds -2.0%; d centre -3.65 eV", "N at 0.00 2.94 21.72; 5 neighbours; moved by +0.00 +0.05 +0.05; bonds -0.5%", "Ti at 2.11 3.00 21.56; 5 neighbours; moved by +0.00 +0.11 -0.11; bonds -1.1%; d centre -3.46 eV"]}}, "terrace's_surface_energy_J_per_m2": {"r²SCAN+rVV10": 1.805, "PBEsol": 1.512, "RPBE": 1.045, "LDA": 1.706}, "terrace's_work_function_eV": {"r²SCAN+rVV10": 2.9, "PBEsol": 2.99, "RPBE": 2.78, "LDA": 3.29}, "bulk_lattices_ang": {"r²SCAN+rVV10": {"a": 4.235}, "PBEsol": {"a": 4.211}, "RPBE": {"a": 4.28}, "LDA": {"a": 4.181}}, "doubts": ["Some of these results are doubtful; see the notes after them."], "notes_on_the_results": {"doubts": ["The thinner slab moves PBEsol's dipole of 0.004 debye by 0.019, so the dipoles are only rough."]}, "run_times": ["r²SCAN+rVV10 fit of a bulk lattice, in VASP (2 atoms): 189 s on 16 vCPUs (AMD EPYC).", "PBEsol fit of a bulk lattice, in VASP (2 atoms): 48 s on 16 vCPUs (AMD EPYC).", "RPBE fit of a bulk lattice, in VASP (2 atoms): 60 s on 16 vCPUs (AMD EPYC).", "LDA fit of a bulk lattice, in VASP (2 atoms): 68 s on 16 vCPUs (AMD EPYC).", "PBEsol relaxation of a slab, in VASP, 2 runs (62 to 86 atoms): 2,701 to 5,905 s each on 32 vCPUs (AMD EPYC).", "r²SCAN+rVV10 single point of a slab, in VASP, 2 runs (62 to 86 atoms): 1,070 to 13,166 s each on 32 vCPUs (AMD EPYC).", "PBEsol relaxation of a slab, in VASP, 9 runs (8 to 24 atoms): 217 to 1,966 s each on 16 vCPUs (AMD EPYC).", "r²SCAN+rVV10 single point of a slab, in VASP, 9 runs (8 to 24 atoms): 535 to 3,636 s each on 16 vCPUs (AMD EPYC).", "PBEsol single point of a slab, in VASP, 3 runs (62 to 86 atoms): 2,033 to 4,703 s each on 32 vCPUs (AMD EPYC).", "PBEsol single point of a slab, in VASP, 9 runs (8 to 24 atoms): 178 to 1,937 s each on 16 vCPUs (AMD EPYC).", "RPBE single point of a slab, in VASP (86 atoms): 6,160 s on 32 vCPUs (AMD EPYC).", "RPBE single point of a slab, in VASP, 9 runs (8 to 24 atoms): 150 to 1,679 s each on 16 vCPUs (AMD EPYC, Intel Xeon).", "LDA single point of a slab, in VASP (86 atoms): 4,682 s on 32 vCPUs (AMD EPYC).", "LDA single point of a slab, in VASP, 9 runs (8 to 24 atoms): 160 to 1,466 s each on 16 vCPUs (AMD EPYC, Intel Xeon)."]}